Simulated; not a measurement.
{"formula": "Ag6CoF12", "space_group": "P-1", "property": "band gap", "method": {"name": "HSE06, without phonons or spin–orbit coupling", "program": "dft", "known_error": "In our tests HSE06 and r²SCAN disagreed on which magnets are half-metals, as on Co₂MnSi and Co₂FeSi, and we have no test of one spin's gap against measurement."}, "notes": ["HSE06 exaggerates a metal's splitting of the spins, and can make a half-metal of one that really has no such gap, or no moments.", "The calculation keeps the crystal's symmetry, so it could miss a gap that needs orbitals or charges to order, or atoms to pair.", "The remaining notes are on the crystal's structure and ground state.", "r²SCAN+U can choose the wrong magnetic order, or give one to a crystal that really has none.", "With a U, an order of the d orbitals can distort a crystal far more than it really does."], "caution": "Some of these results are doubtful; see the notes after them.", "structure": {"cell": {"a": 6.581, "b": 6.588, "c": 6.616, "alpha": 99.61, "beta": 100.1, "gamma": 100.07}, "sites": [["Ag", "2i", 0.1427, 0.2931, 0.5889], ["Ag", "2i", 0.2974, 0.5998, 0.1397], ["Ag", "2i", 0.4003, 0.8582, 0.7046], ["Co", "1a", 0, 0, 0], ["F", "2i", 0.0184, 0.9334, 0.7054], ["F", "2i", 0.0672, 0.2847, 0.9856], ["F", "2i", 0.1626, 0.627, 0.4223], ["F", "2i", 0.2949, 0.9809, 0.0679], ["F", "2i", 0.3686, 0.5664, 0.8195], ["F", "2i", 0.4196, 0.164, 0.6125]], "relaxed_in": "r²SCAN+U (U = 2.3 eV on Co)", "starting_structure": "a calculated one from the Alexandria database"}, "values": {"band_gap_eV": 0.0, "gap_of_one_spin_eV": 2.57, "sizes_of_the_largest_moments_within_atomic_spheres_μB": {"Co": 3.16, "Ag": 0.46, "F": 0.14}}, "ground_state": {"method": "r²SCAN+U", "program": "dft", "energy_above_hull_meV_per_atom": 3, "band_gap_eV": 0.0, "magnetic_order": "ferrimagnetic"}, "notes_on_the_results": {"notes": ["It is a half-metal in HSE06: the minority spin has a gap of 2.57 eV, with the Fermi level about 1.0 eV above the gap's lower edge.", "HSE06's state is the lower of two that were found with the d or f orbitals filled differently, by 33 meV per atom.", "In r²SCAN+U it is a half-metal too.", "The remaining notes are on the crystal's structure and ground state.", "The crystal's relaxation began in space group R-3 with 19 atoms in the primitive cell, and didn't keep that symmetry.", "The crystal comes out as a metal with its U, which suits insulators: a U favours moments, and an order of charges or orbitals that would open a gap can be missed."]}, "run_times": {"this_property": ["HSE06 single point with band energies, 2 runs (19 atoms, 60 k-points, bands at 16 k-points, spin-polarised): 26 to 55 min each on 16 vCPUs (AMD EPYC).", "PBEsol+U single point, 2 runs (19 atoms, 18 k-points, spin-polarised): 12 to 20 s each on 4 vCPUs (AMD EPYC).", "PBEsol+U search for the lowest filling of the orbitals (19 atoms, 18 k-points, spin-polarised, light settings): 87 s on 4 vCPUs (AMD EPYC).", "Together these used 22 vCPU-hours."]}}